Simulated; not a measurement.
{"formula": "ZnTa2O6", "space_group": "Imm2", "property": "relaxed structure and formation energy", "method": {"name": "r²SCAN", "program": "dft", "known_error": "On oxides and halides in our tests, it missed measured formation enthalpies by 0.07 eV per atom and volumes by 1% on average. Its competing phases and elements may have used any of our builds. Put on one zero, their energies agreed within 0.13 meV per atom in nine of ten, but about one magnetic run in fifty ended in another state."}, "notes": ["The values with spin–orbit coupling rest on a further run, with no atom moved. All the others leave it out.", "The hull is built from a list of measured and predicted phases of these elements, in the same method. Most of those were relaxed by a learned potential and then loosely by DFT, which in a few left the potential's cell as it was.", "In our tests the cohesive energies of 22 transition metals missed by 0.4 eV per atom on average, and a compound carries its elements' errors in proportion.", "A label such as O1 counts that element's sites, in the structure's order.", "The formation energy is relative to hcp Zn, bcc Ta and O₂ molecules.", "In a wide-gap oxide of Ti, V, Nb, Ta, Mo or W, the gap in r²SCAN is typically 0 to 15% below the measured edge of absorption, by our tests."], "values": {"formation_energy_eV_per_atom": -2.746, "energy_above_hull_meV_per_atom": 47, "cohesive_energy_eV_per_atom": 6.57, "band_gap_eV": 3.4, "gap_is_direct": false, "least_direct_gap_eV": 3.46, "density_g_per_cm3": 8.01, "volume_Å3_per_atom": 12.05, "magnetic_order": "none", "formation_energy_with_spin_orbit_eV_per_atom": -2.743, "band_gap_with_spin_orbit_eV": 3.34, "least_direct_gap_with_spin_orbit_eV": 3.4, "dimensions_of_bonding": 3, "is_polar": true, "nearest_neighbours_Å": {"Ta–O": 1.92, "Zn–O": 1.96}, "neighbours": {"Zn": "5 O (1 at 1.96 and 4 at 2.10 Å) [distorted ZnO₅ square pyramid]", "Ta": "6 O at 1.92 to 2.07 Å [TaO₆ octahedron, angles 78 to 104°]", "O1": "1 Zn at 1.96 Å and 2 Ta at 2.07 Å", "O2": "2 Ta at 1.92 Å (144° apart)", "O3": "2 Ta at 1.94 and 2.03 Å and 1 Zn at 2.10 Å"}, "shortest_distances_of_other_pairs_Å": {"Zn–Ta": 3.08, "Ta–Ta": 3.65}, "lowest_mixture_of_other_formulas": [{"formula": "Ta2O5", "space_group": "C2/c", "share_of_atoms": 0.518, "formation_energy_eV_per_atom": -3.09, "structure_is_by_analogy": true}, {"formula": "Zn3Ta2O8", "space_group": "C2/c", "share_of_atoms": 0.481, "formation_energy_eV_per_atom": -2.438, "structure_is_from": "the Materials Project"}], "energy_above_that_mixture_meV_per_atom": 30}, "measured": ["Measured on ZnTa2O6 (Pbcn): band gap 4.36 eV.", "Measured on Ta2ZnO6 (Pbcn): volume 11.32 Å³/atom (diffraction)."], "structure": {"cell": {"a": 5.625, "b": 7.483, "c": 5.152}, "sites": [["Zn", "2a", 0, 0, 0], ["Ta", "4d", 0, 0.2562, 0.4681], ["O", "2a", 0, 0, 0.6196], ["O", "2b", 0, 0.5, 0.352], ["O", "8e", 0.2277, 0.1842, 0.1815]], "relaxed_in": "r²SCAN", "before_relaxation": {"source": "a calculated one from the Materials Project", "space_group": "Pmn2_1", "cell": {"a": 7.686, "b": 5.471, "c": 5.293}, "sites": [["Zn", "2a", 0, 0.2138, 0], ["Ta", "4b", 0.2486, 0.7463, 0.0015], ["O", "2a", 0, 0.2789, 0.3768], ["O", "2a", 0, 0.7921, 0.0802], ["O", "4b", 0.1878, 0.4305, 0.8317], ["O", "4b", 0.2066, 0.9623, 0.717]]}}, "notes_on_the_results": {"notes": ["DFT reaches this structure both by itself and after a learned potential has taken the relaxation's first steps. No distortion of lower symmetry was looked for, except any that an order of spins or orbitals brings, so the crystal may be unstable against one.", "The crystal's relaxation began in space group Pmn2_1 with 18 atoms in the primitive cell, and ended within 0.03 Å of the higher symmetry of space group Imm2.", "Through its 5 O, Zn shares edges with 2 Ta, and corners with 6 Ta. Through its 6 O, Ta shares an edge with 1 Zn, and corners with 3 Zn and 6 Ta (Ta–O–Ta 136 to 148°).", "The crystal lies 47 meV per atom above another structure of this formula, a measured one (COD 2002311) in space group Pbcn. That structure has a formation energy of −2.794 eV per atom and 11.3 Å³ per atom, and is listed with 36 atoms in its primitive cell. On its own mesh of k-points, that structure's gap is 3.6 eV in r²SCAN.", "No moments survive from a start with parallel spins.", "The band gap is indirect, from a point near k = (0, 0.29, 0) to Γ. At their nearest, the two edges' k-points lie 0.24 Å⁻¹ apart. The least direct gap lies at Γ. Here k is in the reciprocal axes of the conventional cell."]}, "run_times": {"relaxation_and_ground_state": ["The learned potential PET-MAD, first guess at the structure, which DFT may not use (18 atoms): 12 s on 4 vCPUs (Intel Xeon).", "r²SCAN single point, 2 runs (18 atoms, spin-polarised): 12 s (36 k-points) and 18 s (54 k-points) on 4 vCPUs (Intel Xeon).", "r²SCAN relaxation, 4 runs (18 atoms): from 12 s (54 k-points, 6 steps) to 37 s (200 k-points, 2 steps) on 4 vCPUs, summing to 82 s.", "r²SCAN single point, 3 runs (9 atoms): from 6 s (4×4×4 k-mesh) to 10 s (7×7×7 k-mesh) on 4 vCPUs (AMD EPYC), summing to 26 s.", "r²SCAN relaxation (9 atoms, 75 k-points, 2 steps): 7 s on 4 vCPUs (AMD EPYC).", "r²SCAN single point with band energies, 2 runs (9 atoms, 75 k-points): 7 s (bands at 12 k-points) and 14 s (bands at 96 k-points) on 4 vCPUs (AMD EPYC).", "r²SCAN+SOC single point with band energies (9 atoms, 4×4×4 k-mesh, bands at 11 k-points): 12 s on 4 vCPUs (AMD EPYC).", "Together these used 13 vCPU-minutes."]}}